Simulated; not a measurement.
{"formula": "Sr3Ga2Ge4", "space_group": "C2/m", "property": "plasma frequency and Fermi velocity", "method": {"name": "r²SCAN", "program": "The DFT code and BoltzTraP2 26.3.1", "known_error": "In our tests on 28 metals, its plasma frequencies missed the measured ones by 13% in the median and were mostly too high, most of all in the magnets Fe and FeSn, at 1.7 and 2.6 times the measured."}, "notes": ["BoltzTraP2 interpolated the bands from 257 irreducible k-points. The sums over the Fermi surface are at 300 K, without spin–orbit coupling. The plasma frequency is Drude's, unscreened. All electrons are taken to have one mean free path λ, which isn't calculated. Correlations that make electrons heavier are left out."], "caution": "The crystal's structure or ground state is in some doubt; see the notes after the results.", "values": {"plasma_frequency_eV": 3.16, "rms_fermi_velocity_1e5_m_per_s": 4.81, "resistivity_times_mean_free_path_1e-16_ohm_m2": 25.4, "lowest_plasma_frequency_eV": 2.48, "highest_plasma_frequency_eV": 3.47, "resistivity_times_mean_free_path_along_best_axis_1e-16_ohm_m2": 22.0, "resistivity_times_mean_free_path_along_worst_axis_1e-16_ohm_m2": 36.8}, "structure": {"cell": {"a": 12.271, "b": 4.199, "c": 8.788, "beta": 92.03}, "sites": [["Sr", "2a", 0, 0, 0], ["Sr", "4i", 0.3348, 0, 0.3346], ["Ga", "4i", 0.4132, 0, 0.7459], ["Ge", "4i", 0.0778, 0, 0.4091], ["Ge", "4i", 0.2516, 0, 0.916]], "relaxed_in": "r²SCAN", "starting_structure": "a calculated one from the Alexandria database"}, "ground_state": {"method": "r²SCAN", "program": "dft", "energy_above_hull_meV_per_atom": 27, "magnetic_order": "none"}, "notes_on_the_results": {"notes": ["The plasma frequency is 3.47 eV at 13° from [101], 3.42 along b and 2.48 at 21° from c, with a root mean square of 3.16. On their own k-mesh, these sums have 0.41 states per eV and atom at the Fermi level.", "The resistivity times λ is 22.0 × 10⁻¹⁶ Ω m² at 12° from [101], 22.1 along b and 36.8 at 22° from c, with a harmonic mean of 25.4.", "The remaining notes are on the crystal's structure and ground state.", "The crystal's relaxation moved far from the starting structure."]}, "run_times": {"this_property": ["r²SCAN single point with band energies, 3 runs (9 atoms, 240 k-points): from 11 s (bands at 257 k-points) to 26 s (bands at 320 k-points) on 16 vCPUs, summing to 50 s.", "BoltzTraP2, band interpolation and Boltzmann transport, 2 runs (9 atoms, 4 bands): 2 s (112 irreducible k-points) and 3 s (257 irreducible k-points) on 4 vCPUs (Intel Xeon).", "Together these used 14 vCPU-minutes."]}}